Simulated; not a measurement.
{"material": "amorphous SiO₂/largely crystalline HfO₂ with an oxide layer of 75% Tb and 25% Ca", "family": "dipole layers between amorphous silica and largely crystalline hafnia", "design": {"dopant": "Tb", "codopant": "Ca", "share": 25}, "added_cations_1e14_per_cm2": {"Ca": 1.81, "Tb": 5.44}, "method": "Learned potentials made this structure. NEP89 quenched the two films, and PET-MAD relaxed them, and then, with every mass set to 25 u, melted the middle of the stack at 5000 K, held it at 3200 K for 4.5 ps, cooled it to 1400 K in 9 ps and then to 100 K, and relaxed it. r²SCAN in our DFT code at 500 eV (PAW, Γ point, dipole correction) then relaxed it for up to 12 steps, towards 0.12 eV/Å. Atoms tagged 0 stayed where the potentials put them, and those tagged 2 moved as one body. The undoped stacks' and crystalline oxides' values were calculated beforehand in our DFT code, with the same PAW files. A threshold shift is the vacuum step of a blank, which is the same stack with a layer of HfO₂, less this stack's. The learned potential is poor for open 4f shells, so it melted Y in place of Tb, and only the DFT relaxation tells the two apart. There Tb is trivalent, with its 4f electrons held in the core, so their levels are left out of the gap.", "check_against_measurements": "This method missed its check: for six elements, differences between mean shifts were 0.32 V off, where 0.25 was allowed and predicting no change gives 0.44. That supports a large change's direction, and not its size. The other quantities are unchecked. No measured shift was compared for Ca. No measured shift was compared for Tb.", "limits": "There is no silicon channel, gate metal or fixed charge, and the layer was put at the interface by hand. The potentials have no explicit long-range electrostatics. PET-MAD's energies favour large dipoles more than r²SCAN's do, so it probably exaggerates differences between layers. The slab's free faces can set its gap. The melt's height is fixed by an assumed volume for each oxide, which the added thickness mostly repeats.", "note": "This is one small glass. Its step scatters from glass to glass by 0.6 to 1.2 V, depending on the layer, so only the mean of many is a prediction. A state's shares are as our DFT code divides it among the atoms, and another division would give other shares.", "caution": "Some of these results are doubtful; see the notes after them.", "zero_of_the_shifts": "The blank only adds HfO₂ to HfO₂, which should shift nothing, yet its vacuum step lies 0.26 ± 0.05 V from that of the stack with no layer, for an unknown cause. So the zero of these shifts is unsure by about that much, and those from the blank were mostly more negative than the measured ones.", "threshold_shift_of_all_cells_V": {"mean": -0.544, "standard_error": 0.074, "cells": 127, "mean_from_the_stack_with_no_layer": -0.282}, "r2SCAN": {"vacuum_step_hafnia_less_silica_eV": -1.617, "slab_gap_eV": 4.142, "highest_filled_state_shares": {"Si": 0.02, "O": 0.94, "Hf": 0.01, "Ca": 0.0, "Tb": 0.02}, "lowest_empty_state_shares": {"Si": 0.0, "O": 0.41, "Hf": 0.59, "Ca": 0.0, "Tb": 0.0}, "threshold_shift_V": -0.295, "largest_force_left_eV_per_angstrom": 0.059, "dopants": {"Ca": {"effective_coordination_number": 4.5, "oxygen_bond_angstrom": 2.349, "share_of_its_oxygens_on_Si": 0.78, "share_of_its_oxygens_on_Hf": 0.33}, "Tb": {"effective_coordination_number": 5.76, "oxygen_bond_angstrom": 2.279, "share_of_its_oxygens_on_Si": 0.46, "share_of_its_oxygens_on_Hf": 0.64}}, "Si_O_Si_bridges": 41, "oxygens_on_one_Si": 14, "O_O_bonds": 0}, "structure_from_the_learned_potentials": {"cell_angstrom": [10.5, 10.5, 29.0], "elements": "Si Si O O O O Si Si O Si Si Si O O Si O O O O O Si Si Si O Si Si O O Si Si O Si O O O O O Si Si O O O O O O O O O O O Si O Si O O O Si O O O Si O O O O O O O O Si Si O O O O O O O O Hf Hf O Hf Hf O O Hf O O Hf Hf O O O Hf O O O O O O O Hf O O Hf Hf Hf Hf O O Hf Hf O O O Hf Hf O O O O O O Hf O O Hf Hf O O O O Hf O O Hf O O O Hf O Hf O O O O O Ca O O Ca O Tb Tb Tb Tb O O O Tb Tb O", "tags": "0101000101110111110101010110000011101111000110111011010110100001100110101222221122222221122112121212111111122221122122211121221212122111112211111111111111111111111", "positions_angstrom": [[0.085, 1.847, 6.335], [1.349, 8.518, 9.458], [5.733, 1.923, 8.998], [9.613, 3.284, 12.308], [9.48, 2.924, 5.704], [9.494, 8.159, 6.275], [8.336, 3.964, 6.331], [1.9, 0.473, 11.213], [6.788, 7.422, 6.045], [3.21, 3.103, 11.316], [6.875, 0.831, 9.534], [5.702, 7.407, 16.214], [6.843, 3.628, 5.756], [5.528, 0.681, 17.788], [3.936, 7.564, 11.534], [2.551, 6.726, 11.702], [1.628, 3.562, 11.599], [0.479, 7.877, 10.657], [8.656, 5.58, 6.226], [2.08, 0.181, 12.871], [0.212, 9.227, 6.626], [0.074, 4.056, 11.282], [4.4, 2.756, 8.603], [0.585, 7.495, 13.447], [8.275, 7.118, 6.707], [7.624, 8.394, 9.472], [2.162, 9.723, 10.213], [4.267, 8.167, 5.264], [3.259, 9.254, 6.014], [3.869, 7.798, 8.382], [1.657, 8.867, 5.903], [5.261, 3.991, 6.017], [7.654, 6.074, 12.868], [5.149, 6.68, 12.196], [3.156, 1.494, 11.008], [4.216, 2.88, 5.392], [6.788, 0.457, 11.148], [8.671, 0.483, 14.542], [3.339, 9.95, 13.647], [3.773, 3.583, 9.858], [1.594, 2.156, 5.786], [10.28, 0.24, 6.139], [2.362, 7.375, 8.81], [4.401, 7.926, 9.974], [3.982, 3.576, 12.632], [8.092, 7.309, 8.327], [8.325, 1.555, 9.351], [7.048, 6.859, 15.599], [4.491, 6.278, 16.093], [3.715, 9.208, 7.584], [6.735, 7.062, 12.028], [8.598, 9.16, 10.567], [5.203, 6.975, 5.943], [7.055, 8.612, 12.627], [8.313, 3.641, 7.911], [8.024, 9.844, 15.478], [7.802, 9.858, 11.817], [0.012, 2.103, 7.937], [6.914, 7.284, 10.431], [4.516, 6.73, 7.383], [3.172, 1.799, 6.063], [5.078, 5.465, 5.317], [3.427, 1.845, 7.674], [0.098, 5.611, 11.665], [10.041, 3.773, 9.802], [3.462, 0.288, 5.507], [4.916, 3.97, 7.629], [8.765, 10.456, 12.967], [6.859, 9.771, 8.854], [9.313, 2.744, 8.805], [0.93, 6.964, 11.94], [0.502, 9.185, 8.245], [2.512, 9.494, 15.05], [4.33, 4.21, 21.924], [1.853, 2.454, 23.681], [4.662, 5.959, 23.735], [9.912, 2.452, 23.736], [1.854, 5.957, 23.682], [5.703, 7.447, 17.922], [9.405, 5.828, 18.161], [3.22, 9.456, 22.208], [7.102, 9.458, 23.68], [5.807, 7.705, 23.31], [0.556, 4.202, 23.311], [4.33, 0.707, 21.924], [1.802, 7.707, 21.723], [0.555, 7.703, 23.31], [5.198, 8.941, 16.006], [8.204, 0.763, 18.112], [0.558, 0.703, 23.311], [8.47, 9.455, 22.208], [2.752, 4.378, 17.894], [5.432, 4.378, 18.048], [9.582, 0.704, 21.923], [1.601, 0.713, 19.574], [7.052, 7.703, 21.723], [2.798, 7.586, 17.969], [1.853, 9.455, 23.681], [1.826, 2.262, 15.583], [7.104, 5.958, 23.683], [0.192, 3.948, 17.981], [2.89, 9.486, 20.055], [6.72, 4.236, 19.622], [10.143, 3.66, 14.865], [5.741, 9.387, 19.734], [1.687, 7.73, 19.643], [1.601, 4.154, 19.581], [3.219, 5.959, 22.208], [5.805, 0.706, 23.311], [4.662, 9.456, 23.735], [7.1, 2.455, 23.68], [4.233, 5.919, 18.343], [9.406, 9.557, 18.094], [9.913, 5.953, 23.733], [1.802, 4.206, 21.725], [8.195, 4.143, 18.119], [8.469, 2.453, 22.209], [8.47, 5.954, 22.208], [4.66, 2.459, 23.736], [0.193, 0.914, 17.871], [2.864, 2.44, 19.917], [2.925, 5.906, 20.053], [9.58, 4.202, 21.924], [8.169, 2.452, 20.128], [3.22, 2.458, 22.208], [7.052, 0.705, 21.724], [0.367, 2.405, 19.94], [5.805, 4.207, 23.312], [9.374, 2.437, 18.564], [7.05, 4.207, 21.725], [8.212, 5.945, 20.021], [1.802, 0.708, 21.723], [9.581, 7.705, 21.921], [6.965, 7.694, 19.622], [8.255, 9.453, 20.006], [0.438, 6.089, 19.433], [6.73, 0.682, 19.573], [8.523, 7.7, 18.089], [4.331, 7.708, 21.922], [9.912, 9.453, 23.735], [1.348, 0.354, 16.192], [0.008, 6.102, 16.461], [1.026, 4.142, 16.071], [5.638, 6.025, 19.922], [0.481, 1.153, 11.28], [2.241, 5.273, 15.002], [5.703, 2.439, 19.725], [2.709, 0.531, 17.801], [8.562, 7.792, 14.379], [10.25, 0.72, 14.882], [4.528, 0.408, 14.003], [8.247, 4.034, 13.839], [0.295, 9.065, 16.615], [0.61, 2.082, 13.346], [5.93, 0.69, 15.542], [4.27, 2.526, 17.935], [1.564, 7.404, 15.49], [0.419, 9.336, 19.427], [4.88, 2.741, 15.806], [3.779, 8.793, 12.593], [4.199, 4.385, 14.641], [4.289, 9.385, 18.105], [7.728, 1.792, 14.608]]}, "structure_after_r2SCAN": {"cell_angstrom": [10.5, 10.5, 29.0], "elements": "Si Si O O O O Si Si O Si Si Si O O Si O O O O O Si Si Si O Si Si O O Si Si O Si O O O O O Si Si O O O O O O O O O O O Si O Si O O O Si O O O Si O O O O O O O O Si Si O O O O O O O O Hf Hf O Hf Hf O O Hf O O Hf Hf O O O Hf O O O O O O O Hf O O Hf Hf Hf Hf O O Hf Hf O O O Hf Hf O O O O O O Hf O O Hf Hf O O O O Hf O O Hf O O O Hf O Hf O O O O O Ca O O Ca O Tb Tb Tb Tb O O O Tb Tb O", "tags": "0101000101110111110101010110000011101111000110111011010110100001100110101222221122222221122112121212111111122221122122211121221212122111112211111111111111111111111", "positions_angstrom": [[0.085, 1.847, 6.335], [1.388, 8.548, 9.418], [5.733, 1.923, 8.998], [9.563, 3.306, 12.096], [9.48, 2.924, 5.704], [9.494, 8.159, 6.275], [8.336, 3.964, 6.331], [1.9, 0.488, 11.031], [6.788, 7.422, 6.045], [3.179, 3.147, 11.217], [6.876, 0.832, 9.535], [5.63, 7.512, 15.812], [6.843, 3.628, 5.756], [5.442, 0.757, 17.41], [3.981, 7.509, 11.483], [2.593, 6.682, 11.66], [1.606, 3.595, 11.539], [0.548, 7.975, 10.661], [8.656, 5.58, 6.226], [1.999, 0.089, 12.665], [0.212, 9.227, 6.626], [0.072, 4.132, 11.164], [4.4, 2.756, 8.603], [0.629, 7.533, 13.358], [8.275, 7.118, 6.707], [7.601, 8.388, 9.438], [2.268, 9.761, 10.057], [4.267, 8.167, 5.264], [3.259, 9.254, 6.014], [3.869, 7.798, 8.382], [1.657, 8.867, 5.903], [5.261, 3.991, 6.017], [7.723, 5.977, 12.719], [5.177, 6.628, 12.201], [3.141, 1.539, 10.946], [4.216, 2.88, 5.392], [6.822, 0.418, 11.148], [8.75, 0.326, 14.436], [3.339, 9.991, 13.418], [3.708, 3.635, 9.769], [1.594, 2.156, 5.786], [10.28, 0.24, 6.139], [2.362, 7.375, 8.81], [4.435, 7.892, 9.945], [4.055, 3.646, 12.436], [8.092, 7.309, 8.327], [8.322, 1.575, 9.381], [6.894, 6.764, 15.232], [4.264, 6.566, 15.674], [3.715, 9.208, 7.584], [6.769, 7.016, 11.99], [8.617, 9.11, 10.506], [5.203, 6.975, 5.943], [7.108, 8.546, 12.606], [8.313, 3.641, 7.911], [8.333, 9.67, 15.482], [7.83, 9.779, 11.763], [0.012, 2.103, 7.937], [6.878, 7.289, 10.397], [4.516, 6.73, 7.383], [3.172, 1.799, 6.063], [5.078, 5.465, 5.317], [3.427, 1.845, 7.674], [0.11, 5.672, 11.57], [10.09, 3.859, 9.675], [3.462, 0.288, 5.507], [4.916, 3.97, 7.629], [8.858, 10.332, 12.873], [6.852, 9.78, 8.84], [9.313, 2.744, 8.805], [0.982, 6.991, 11.88], [0.502, 9.185, 8.245], [2.639, 9.541, 14.869], [4.25, 4.257, 21.483], [1.774, 2.502, 23.241], [4.583, 6.007, 23.295], [9.832, 2.5, 23.295], [1.774, 6.004, 23.241], [5.621, 7.513, 17.515], [9.351, 5.854, 17.74], [3.14, 9.504, 21.768], [7.022, 9.505, 23.239], [5.728, 7.753, 22.869], [0.476, 4.249, 22.87], [4.25, 0.755, 21.484], [1.722, 7.754, 21.282], [0.475, 7.75, 22.869], [5.301, 9.079, 15.604], [8.115, 0.846, 17.662], [0.478, 0.75, 22.87], [8.391, 9.503, 21.768], [2.671, 4.467, 17.473], [5.353, 4.493, 17.605], [9.502, 0.751, 21.483], [1.483, 0.754, 19.182], [6.973, 7.75, 21.282], [2.707, 7.637, 17.587], [1.774, 9.502, 23.241], [1.821, 2.288, 15.255], [7.024, 6.005, 23.242], [0.128, 4.006, 17.595], [2.815, 9.521, 19.639], [6.653, 4.31, 19.172], [10.031, 3.607, 14.634], [5.677, 9.44, 19.321], [1.547, 7.829, 19.228], [1.529, 4.209, 19.171], [3.139, 6.006, 21.768], [5.725, 0.753, 22.87], [4.582, 9.503, 23.294], [7.02, 2.502, 23.24], [4.15, 6.007, 17.988], [9.298, 9.603, 17.547], [9.833, 6.001, 23.292], [1.722, 4.253, 21.285], [8.123, 4.184, 17.671], [8.389, 2.5, 21.769], [8.39, 6.001, 21.767], [4.58, 2.506, 23.296], [0.126, 0.951, 17.486], [2.784, 2.523, 19.515], [2.853, 5.949, 19.643], [9.5, 4.249, 21.484], [8.095, 2.501, 19.69], [3.14, 2.505, 21.768], [6.972, 0.752, 21.283], [0.279, 2.458, 19.533], [5.725, 4.254, 22.871], [9.305, 2.482, 18.132], [6.97, 4.254, 21.285], [8.137, 5.985, 19.583], [1.723, 0.755, 21.283], [9.501, 7.752, 21.48], [6.917, 7.761, 19.183], [8.173, 9.511, 19.537], [0.366, 6.146, 19.017], [6.67, 0.747, 19.136], [8.469, 7.72, 17.65], [4.251, 7.755, 21.481], [9.832, 9.5, 23.294], [1.388, 0.368, 15.898], [-0.071, 6.158, 16.041], [1.007, 4.137, 15.708], [5.567, 6.096, 19.522], [0.477, 1.159, 11.021], [2.222, 5.238, 14.633], [5.636, 2.525, 19.292], [2.675, 0.631, 17.49], [8.792, 7.499, 14.338], [10.288, 0.713, 14.699], [4.458, 0.566, 13.626], [8.119, 3.882, 13.613], [0.416, 9.058, 16.344], [0.532, 2.038, 13.101], [5.842, 0.836, 15.186], [4.184, 2.607, 17.556], [1.766, 7.392, 15.315], [0.319, 9.406, 19.023], [4.923, 2.857, 15.437], [3.834, 8.771, 12.484], [4.283, 4.602, 14.328], [4.222, 9.452, 17.711], [7.775, 1.61, 14.43]]}, "notes_on_the_results": {"known_limit": "Where our DFT code holds a lanthanide's 4f shell in the core, it uses pslibrary's PAW files with an added f projector. That projector was set by agreement with VASP, so a repeat in VASP isn't wholly independent. "}, "run_times": ["melt and quench of 2 cells with the learned potential PET-MAD, 64 runs (163 atoms): 2,043 to 5,479 s each on 4 vCPUs (AMD EPYC, Intel Xeon).", "r²SCAN relaxation in our DFT code, 127 runs (163 atoms): 131 to 1,026 s each on 16 vCPUs (AMD EPYC, Intel Xeon).", "HSE06 single point in our DFT code, 4 runs (163 atoms): 568 to 912 s each on 16 vCPUs (AMD EPYC, Intel Xeon)."]}